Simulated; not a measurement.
{"formula": "MgZr3Rh4", "space_group": "R-3m", "property": "orbital make-up of the electronic states", "method": {"name": "r²SCAN, with Löwdin's projections of the states", "program": "our DFT code", "known_error": "In our tests on 61 crystals, our DFT code and VASP agreed within 0.05 eV on a centre and 1 point on a share nine times in ten, but another choice of orbitals often changes a share by 10 to 60% of itself, and typically moves a centre by 0.1 eV, or by 0.3 for an early metal's d and 0.7 for a metal's p."}, "notes": ["Our DFT code projects the states on free atoms' orbitals, made orthogonal by Löwdin's method, and our own script averages over energy, so counts and shares are approximate.", "A shell's centre is the mean energy of the middle 80% of its filled states, over all its element's atoms, and its marks are the means around their 10% and 90% points. Its count includes its share of the bonds, so a formally empty shell has one too.", "Energies are from the Fermi level, and states are counted down to −12 eV, or −17 for Zr 4d. A shell may have gaps between its marks, so its centre is a mean and needn't be a level. Weight in a distant band can pull a mark far out, and the centre too.", "Densities of states are of both spins, and are converged to about 5%, except beside narrow peaks and in dips. Those at the Fermi level are averaged over about 0.1 eV, so beside a steep edge they take in its tail.", "The rest of the states lies in shells that aren't named, such as most elements' outer s, or in no orbital, as between the atoms. Most metals' empty p shells aren't projected on, so their neighbours' counts and shares take in part of that weight."], "structure": {"cell": {"a": 4.595, "c": 22.468}, "sites": [["Mg", "3a", 0, 0, 0], ["Zr", "3b", 0, 0, 0.5], ["Zr", "6c", 0, 0, 0.2553], ["Rh", "6c", 0, 0, 0.1287], ["Rh", "6c", 0, 0, 0.3791]], "relaxed_in": "r²SCAN", "starting_structure": "a calculated one from the Alexandria database"}, "values": {"filled_shells": {"Zr 4d": {"electrons_per_atom": 2.9, "centre_eV": -3.22, "lower_mark_eV": -4.8, "upper_mark_eV": -0.8}, "Rh 4d": {"electrons_per_atom": 8.4, "centre_eV": -3.18, "lower_mark_eV": -4.5, "upper_mark_eV": -1.7}}, "states_at_the_fermi_level_per_eV_per_atom": 0.76, "mean_states_per_eV_per_atom_in_ranges_from_the_fermi_level": {"−1.5 to 0 eV": 0.4, "−0.3 to 0 eV": 0.65, "0 to 0.3 eV": 0.87, "0 to 1.5 eV": 0.89}, "shares_at_the_fermi_level_percent": {"Rh 4d": 45, "Zr 4d": 35, "the rest": 20}, "states_at_the_fermi_level_per_eV_per_atom_of_its_element": {"Zr 4d": 0.72, "Rh 4d": 0.68}}, "ground_state": {"method": "r²SCAN", "program": "our DFT code", "energy_above_hull_meV_per_atom": 37, "magnetic_order": "none"}, "notes_on_the_results": {"notes": ["Within 1.5 eV of the Fermi level the density of states, per eV and atom and averaged over about 0.1 eV, is highest (1.11) at +1.05 eV. It stays above half of that from −0.23 to +1.33 eV. Within 1.5 eV of the Fermi level it is lowest (0.23) at −0.65 eV."]}, "run_times": {"this_property": ["Our DFT code, r²SCAN single point with density of states (8 atoms, 9×9×9 k-mesh, 17×17×17 k-mesh for the density of states): 16 s on 16 vCPUs (AMD EPYC)."]}}